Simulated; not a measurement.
{"material": "amorphous SiO₂/largely crystalline HfO₂ with an oxide layer of 75% Mo and 25% Ge", "family": "dipole layers between amorphous silica and largely crystalline hafnia", "design": {"dopant": "Ge", "codopant": "Mo", "share": 75}, "added_cations_1e14_per_cm2": {"Ge": 1.81, "Mo": 5.44}, "method": "Learned potentials made this structure. NEP89 quenched the two films, and PET-MAD relaxed them, and then, with every mass set to 25 u, melted the middle of the stack at 5000 K, held it at 3200 K for 4.5 ps, cooled it to 1400 K in 9 ps and then to 100 K, and relaxed it. r²SCAN at 500 eV (PAW, Γ point, dipole correction) then relaxed it for up to 12 steps, towards 0.12 eV/Å. Atoms tagged 0 stayed where the potentials put them, and those tagged 2 moved as one body. The undoped stacks' and crystalline oxides' values were calculated beforehand in the DFT code, with the same PAW files. A threshold shift is the vacuum step of a blank, which is the same stack with a layer of HfO₂, less this stack's.", "check_against_measurements": "This method missed its check: for six elements, differences between mean shifts were 0.32 V off, where 0.25 was allowed and predicting no change gives 0.44. That supports a large change's direction, and not its size. The other quantities are unchecked. No measured shift was compared for Ge. No measured shift was compared for Mo.", "limits": "There is no silicon channel, gate metal or fixed charge, and the layer was put at the interface by hand. The potentials have no explicit long-range electrostatics. PET-MAD's energies favour large dipoles more than r²SCAN's do, so it probably exaggerates differences between layers. The slab's free faces can set its gap. The melt's height is fixed by an assumed volume for each oxide, which the added thickness mostly repeats.", "note": "This is one small glass. Its step scatters from glass to glass by 0.6 to 1.2 V, depending on the layer, so only the mean of many is a prediction. A state's shares are as the DFT code divides it among the atoms, and another division would give other shares.", "zero_of_the_shifts": "The blank only adds HfO₂ to HfO₂, which should shift nothing, yet its vacuum step lies 0.26 ± 0.05 V from that of the stack with no layer, for an unknown cause. So the zero of these shifts is unsure by about that much, and those from the blank were mostly more negative than the measured ones. This layer's mean shift is negative from the blank and positive from the stack with no layer, so the calculation doesn't show which way it moves a threshold.", "threshold_shift_of_all_cells_V": {"mean": -0.179, "standard_error": 0.084, "cells": 123, "mean_from_the_stack_with_no_layer": 0.086}, "r2SCAN": {"vacuum_step_hafnia_less_silica_eV": -2.837, "slab_gap_eV": 0.621, "highest_filled_state_shares": {"O": 0.95, "Si": 0.05, "Hf": 0.0, "Mo": 0.0, "Ge": 0.0}, "lowest_empty_state_shares": {"O": 0.38, "Si": 0.01, "Hf": 0.04, "Mo": 0.57, "Ge": 0.0}, "threshold_shift_V": 1.441, "largest_force_left_eV_per_angstrom": 0.107, "dopants": {"Ge": {"effective_coordination_number": 4.84, "oxygen_bond_angstrom": 1.817, "share_of_its_oxygens_on_Si": 0.2, "share_of_its_oxygens_on_Hf": 0.7}, "Mo": {"effective_coordination_number": 3.98, "oxygen_bond_angstrom": 1.781, "share_of_its_oxygens_on_Si": 0.12, "share_of_its_oxygens_on_Hf": 0.6}}, "Si_O_Si_bridges": 46, "oxygens_on_one_Si": 5, "O_O_bonds": 0}, "structure_from_the_learned_potentials": {"cell_angstrom": [10.5, 10.5, 31.0], "elements": "O O Si O Si O O O O O Si Si O O O O O O O Si O O Si O O O O O Si O O O O Si O Si O Si O O Si O O O Si O O O Si O Si Si Si Si Si O O O O O O O O O Si Si Si Si O Si O Si O O O Hf O O O O O O O Hf Hf O O O O O Hf Hf O O O O O O Hf Hf O O Hf O Hf O O Hf Hf O Hf Hf O O Hf O Hf O O Hf O O O O O O Hf O Hf O O Hf O O O Hf O Hf Hf O O Hf Hf O O O O Mo O O O O O O O Mo O O O Ge O O O Mo O O Mo O Ge O Mo O Mo O", "tags": "111011001000011111000100110010101011101010011011010000000011000001111111212212121112222111212211112111111221122112221222212122221122111211222112111111111111111111111111111111", "positions_angstrom": [[4.347, 3.503, 10.452], [10.3, 4.088, 9.741], [2.26, 0.538, 9.729], [2.556, 7.418, 8.958], [1.383, 2.19, 12.032], [6.415, 1.595, 14.639], [2.048, 0.667, 8.132], [3.734, 3.728, 6.198], [1.722, 9.548, 10.077], [0.396, 8.59, 7.914], [4.088, 7.032, 8.608], [5.14, 9.681, 7.079], [4.251, 5.845, 7.521], [2.431, 3.387, 12.074], [5.959, 10.341, 12.716], [8.373, 4.235, 12.231], [0.268, 7.316, 10.171], [1.543, 0.008, 15.872], [7.866, 5.01, 7.809], [4.957, 4.532, 6.882], [5.914, 10.472, 8.281], [8.192, 0.034, 9.611], [1.022, 4.642, 8.772], [4.654, 8.32, 7.818], [6.339, 1.663, 10.537], [6.421, 8.937, 10.477], [7.579, 8.41, 8.11], [7.849, 2.363, 8.548], [9.749, 3.725, 11.397], [9.134, 9.117, 6.037], [9.812, 9.861, 14.417], [1.551, 3.405, 7.86], [7.033, 4.431, 10.092], [1.189, 8.236, 9.262], [7.612, 8.478, 12.867], [10.036, 6.636, 11.434], [4.977, 7.975, 12.319], [7.139, 3.821, 8.628], [3.558, 5.688, 11.911], [9.204, 5.132, 5.666], [3.109, 4.398, 11.034], [6.347, 9.361, 6.004], [3.873, 10.435, 6.406], [2.27, 4.95, 9.771], [6.283, 8.912, 12.08], [7.524, 7.031, 5.923], [6.168, 5.748, 12.12], [1.319, 1.56, 10.549], [2.306, 0.413, 6.548], [3.785, 0.885, 10.246], [7.704, 5.474, 6.26], [7.001, 9.549, 9.104], [0.225, 5.644, 6.054], [2.143, 3.384, 6.318], [7.676, 8.526, 6.484], [5.615, 3.677, 8.099], [6.231, 4.824, 5.854], [2.024, 1.841, 5.814], [4.91, 6.691, 9.949], [8.971, 2.269, 10.87], [0.423, 7.21, 5.598], [0.58, 5.734, 7.647], [1.295, 9.807, 5.882], [1.266, 4.502, 5.489], [0.193, 8.676, 6.322], [4.875, 6.538, 11.573], [7.502, 5.258, 11.378], [7.89, 1.588, 9.965], [8.453, 6.534, 11.02], [5.336, 1.001, 13.576], [4.711, 2.024, 12.532], [4.814, 2.013, 10.877], [9.106, 6.815, 23.676], [6.67, 0.706, 17.264], [7.357, 9.568, 25.45], [5.609, 8.279, 25.07], [4.177, 8.277, 20.79], [2.111, 4.295, 23.487], [1.534, 9.088, 20.357], [3.861, 1.885, 25.509], [4.146, 3.037, 21.189], [7.339, 0.196, 21.883], [7.328, 3.091, 21.424], [9.113, 3.036, 25.074], [0.358, 0.451, 23.976], [5.615, 4.287, 23.49], [0.362, 1.885, 25.503], [7.969, 2.805, 18.033], [1.39, 2.437, 21.173], [7.436, 5.69, 21.844], [9.107, 8.28, 25.069], [0.802, 2.376, 19.052], [3.854, 9.569, 25.444], [7.358, 7.127, 25.497], [3.962, 5.46, 21.86], [0.237, 7.338, 17.123], [0.404, 5.068, 21.769], [2.129, 6.242, 20.182], [7.358, 5.696, 23.97], [7.552, 1.915, 19.802], [6.811, 8.535, 20.326], [3.06, 7.972, 18.148], [7.164, 9.398, 18.351], [6.134, 5.87, 19.716], [1.986, 0.509, 21.276], [3.856, 7.129, 25.496], [3.858, 4.324, 25.442], [2.318, 4.339, 21.278], [10.009, 0.154, 16.293], [0.354, 9.57, 25.441], [3.857, 5.698, 23.97], [8.984, 9.59, 21.323], [8.697, 9.279, 16.968], [7.363, 1.883, 25.511], [3.859, 0.451, 23.982], [0.36, 4.326, 25.438], [7.085, 4.754, 18.114], [5.612, 9.538, 23.492], [2.109, 6.817, 23.672], [5.613, 3.033, 25.077], [2.111, 1.565, 23.688], [2.494, 0.986, 19.392], [5.608, 6.811, 23.68], [2.553, 3.673, 19.289], [2.106, 9.541, 23.486], [9.111, 4.29, 23.487], [2.112, 3.037, 25.072], [5.612, 1.562, 23.695], [5.55, 9.796, 21.349], [1.822, 0.965, 13.058], [9.109, 1.566, 23.69], [7.36, 0.448, 23.983], [0.098, 0.16, 21.836], [8.429, 0.045, 19.558], [8.729, 5.413, 16.958], [2.108, 8.281, 25.066], [6.494, 3.676, 16.304], [5.664, 4.443, 21.268], [0.358, 5.7, 23.965], [7.363, 4.324, 25.445], [9.103, 9.54, 23.49], [9.116, 4.27, 21.345], [4.148, 2.21, 19.358], [0.359, 7.13, 25.492], [1.011, 3.47, 17.293], [0.033, 2.799, 12.544], [5.69, 0.661, 19.781], [2.414, 10.343, 14.33], [3.334, 5.586, 17.269], [4.155, 0.381, 14.563], [0.094, 0.891, 18.021], [2.328, 8.783, 13.774], [2.753, 3.811, 15.191], [10.27, 7.705, 12.656], [3.88, 0.32, 21.87], [2.728, 3.911, 16.866], [3.924, 2.616, 17.346], [5.939, 6.056, 16.929], [5.901, 3.382, 19.302], [9.13, 8.464, 13.68], [9.118, 7.69, 20.88], [4.198, 7.567, 15.39], [7.918, 7.438, 18.376], [2.708, 7.852, 19.883], [0.101, 5.208, 11.854], [5.474, 8.624, 17.608], [7.22, 2.072, 16.245], [8.916, 1.792, 15.755], [7.678, 6.796, 20.258], [9.536, 2.7, 20.115], [4.541, 7.157, 16.972], [8.748, 7.36, 15.056], [9.09, 7.143, 16.819], [8.562, 5.236, 19.633]]}, "structure_after_r2SCAN": {"cell_angstrom": [10.5, 10.5, 31.0], "elements": "O O Si O Si O O O O O Si Si O O O O O O O Si O O Si O O O O O Si O O O O Si O Si O Si O O Si O O O Si O O O Si O Si Si Si Si Si O O O O O O O O O Si Si Si Si O Si O Si O O O Hf O O O O O O O Hf Hf O O O O O Hf Hf O O O O O O Hf Hf O O Hf O Hf O O Hf Hf O Hf Hf O O Hf O Hf O O Hf O O O O O O Hf O Hf O O Hf O O O Hf O Hf Hf O O Hf Hf O O O O Mo O O O O O O O Mo O O O Ge O O O Mo O O Mo O Ge O Mo O Mo O", "tags": "111011001000011111000100110010101011101010011011010000000011000001111111212212121112222111212211112111111221122112221222212122221122111211222112111111111111111111111111111111", "positions_angstrom": [[4.344, 3.474, 10.492], [10.297, 4.094, 9.748], [2.246, 0.527, 9.72], [2.556, 7.418, 8.958], [1.348, 2.188, 12.013], [6.199, 1.523, 14.775], [2.048, 0.667, 8.132], [3.734, 3.728, 6.198], [1.711, 9.546, 10.089], [0.396, 8.59, 7.914], [4.088, 7.032, 8.608], [5.14, 9.681, 7.079], [4.251, 5.845, 7.521], [2.424, 3.357, 12.098], [6.029, 10.294, 12.797], [8.356, 4.261, 12.23], [0.271, 7.329, 10.188], [1.365, -0.028, 15.838], [7.866, 5.01, 7.809], [4.957, 4.532, 6.882], [5.914, 10.472, 8.281], [8.188, 0.033, 9.624], [1.022, 4.642, 8.772], [4.654, 8.32, 7.818], [6.328, 1.64, 10.559], [6.424, 8.942, 10.493], [7.579, 8.41, 8.11], [7.849, 2.363, 8.548], [9.729, 3.742, 11.39], [9.134, 9.117, 6.037], [9.587, 9.834, 14.443], [1.551, 3.405, 7.86], [7.01, 4.423, 10.095], [1.189, 8.236, 9.262], [7.474, 8.286, 12.932], [10.016, 6.638, 11.422], [4.888, 7.982, 12.294], [7.139, 3.821, 8.628], [3.548, 5.656, 11.929], [9.204, 5.132, 5.666], [3.098, 4.37, 11.046], [6.347, 9.361, 6.004], [3.873, 10.435, 6.406], [2.266, 4.93, 9.787], [6.232, 8.87, 12.082], [7.524, 7.031, 5.923], [6.154, 5.774, 12.115], [1.308, 1.561, 10.535], [2.306, 0.413, 6.548], [3.771, 0.853, 10.255], [7.704, 5.474, 6.26], [7.001, 9.549, 9.104], [0.225, 5.644, 6.054], [2.143, 3.384, 6.318], [7.676, 8.526, 6.484], [5.615, 3.677, 8.099], [6.231, 4.824, 5.854], [2.024, 1.841, 5.814], [4.901, 6.678, 9.95], [8.941, 2.288, 10.877], [0.423, 7.21, 5.598], [0.58, 5.734, 7.647], [1.295, 9.807, 5.882], [1.266, 4.502, 5.489], [0.193, 8.676, 6.322], [4.84, 6.527, 11.566], [7.481, 5.268, 11.364], [7.878, 1.588, 9.967], [8.44, 6.532, 10.986], [5.238, 0.896, 13.602], [4.662, 1.929, 12.548], [4.798, 1.974, 10.884], [8.877, 6.735, 23.762], [6.545, 0.738, 17.424], [7.128, 9.487, 25.535], [5.38, 8.198, 25.155], [3.947, 8.232, 20.891], [1.882, 4.215, 23.572], [1.316, 9.092, 20.41], [3.632, 1.805, 25.594], [3.925, 2.997, 21.223], [7.117, 0.116, 21.985], [7.097, 3.04, 21.458], [8.884, 2.956, 25.16], [0.129, 0.371, 24.061], [5.386, 4.206, 23.575], [0.133, 1.805, 25.589], [7.83, 2.839, 18.095], [1.161, 2.424, 21.244], [7.203, 5.64, 21.925], [8.878, 8.199, 25.154], [0.568, 2.36, 19.087], [3.625, 9.489, 25.53], [7.129, 7.047, 25.582], [3.744, 5.402, 21.939], [0.099, 7.313, 17.256], [0.17, 5.022, 21.853], [1.893, 6.235, 20.272], [7.129, 5.616, 24.055], [7.335, 1.896, 19.807], [6.578, 8.505, 20.388], [2.895, 7.991, 18.248], [7.003, 9.371, 18.411], [5.919, 5.838, 19.782], [1.765, 0.514, 21.357], [3.627, 7.049, 25.581], [3.629, 4.244, 25.527], [2.09, 4.316, 21.341], [9.852, 0.119, 16.291], [0.125, 9.49, 25.526], [3.628, 5.618, 24.055], [8.774, 9.554, 21.416], [8.546, 9.238, 17.027], [7.134, 1.803, 25.596], [3.63, 0.371, 24.067], [0.131, 4.246, 25.523], [6.908, 4.747, 18.159], [5.383, 9.457, 23.577], [1.88, 6.737, 23.757], [5.384, 2.953, 25.162], [1.882, 1.485, 23.773], [2.271, 0.986, 19.47], [5.379, 6.731, 23.765], [2.328, 3.667, 19.358], [1.877, 9.461, 23.572], [8.882, 4.21, 23.572], [1.882, 2.957, 25.158], [5.383, 1.482, 23.78], [5.328, 9.779, 21.416], [1.733, 0.937, 13.051], [8.88, 1.486, 23.776], [7.131, 0.368, 24.068], [-0.118, 0.13, 21.925], [8.22, 0.016, 19.648], [8.55, 5.429, 17.054], [1.878, 8.201, 25.151], [6.363, 3.68, 16.35], [5.445, 4.395, 21.32], [0.129, 5.62, 24.05], [7.134, 4.243, 25.53], [8.874, 9.46, 23.575], [8.883, 4.224, 21.419], [3.926, 2.201, 19.381], [0.13, 7.05, 25.577], [0.773, 3.495, 17.375], [0.011, 2.808, 12.542], [5.452, 0.655, 19.882], [2.265, 10.276, 14.3], [3.129, 5.619, 17.377], [4.037, 0.207, 14.513], [-0.104, 0.878, 18.039], [2.118, 8.719, 13.737], [2.479, 3.937, 15.266], [10.196, 7.706, 12.665], [3.646, 0.266, 21.963], [2.486, 3.961, 16.938], [3.674, 2.645, 17.376], [5.736, 6.054, 17.004], [5.689, 3.358, 19.328], [9.015, 8.398, 13.676], [8.876, 7.655, 20.989], [4.008, 7.59, 15.473], [7.747, 7.426, 18.463], [2.486, 7.843, 19.968], [0.081, 5.22, 11.864], [5.296, 8.624, 17.673], [7.064, 2.067, 16.308], [8.755, 1.77, 15.809], [7.456, 6.771, 20.315], [9.322, 2.668, 20.186], [4.349, 7.164, 17.048], [8.74, 7.326, 15.116], [8.962, 7.148, 16.895], [8.347, 5.21, 19.715]]}, "run_times": ["melt and quench of 2 cells with the learned potential PET-MAD, 64 runs (174 atoms): 3,781 to 7,024 s each on 4 vCPUs (AMD EPYC, Intel Xeon).", "r²SCAN relaxation, 128 runs (174 atoms): 132 to 1,080 s each on 16 vCPUs (AMD EPYC, Intel Xeon).", "HSE06 single point, 3 runs (174 atoms): 662 to 1,084 s each on 16 vCPUs (AMD EPYC, Intel Xeon)."]}